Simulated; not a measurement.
{"formula": "SrSnS2", "space_group": "Pmn2_1", "property": "refractive index and optical absorption", "method": {"name": "r²SCAN+rVV10 by independent particles, moved to HSE06's gap, without excitons, local fields, phonons or spin–orbit coupling", "program": "dft", "known_error": "In our tests on 54 crystals with direct gaps over 1.2 eV, it missed the refractive index measured below the gap by 3% on average, while Abbe numbers were about a quarter too high, and absorption near the edge was often only half the measured."}, "notes": ["The onsets share the error of HSE06's gap. In our tests on 150 semiconductors to which it gave 1 to 4 eV, HSE06 missed the measured gap by 0.3 eV on average, and was up to about 1 eV too narrow in ionic ones.", "Coordinates of k are in the reciprocal axes of the conventional cell."], "caution": "Some of these results are doubtful; see the notes after them.", "values": {"refractive_index_at_long_wavelengths": 3.09, "electronic_permittivity": 9.57, "refractive_index_at_589_nm": 3.33, "refractive_index_at_589_nm_by_polarisation": {"along a": 3.58, "along b": 3.03, "along c": 3.43}, "birefringence_at_long_wavelengths": 0.555, "birefringence_at_589_nm": 0.545, "abbe_number": null, "onset_of_direct_absorption_at_1_per_μm_eV": 1.11, "onset_above_band_gap_eV": 0.03, "onset_of_direct_absorption_at_10_per_μm_eV": 1.87, "direct_absorption_at_589_nm_per_μm": 12, "efficiency_of_an_ideal_solar_cell_0.5_μm_thick_by_direct_absorption_percent": 31.9}, "structure": {"cell": {"a": 4.156, "b": 11.853, "c": 4.254}, "sites": [["Sr", "2a", 0, 0.13, 0], ["Sn", "2a", 0, 0.6248, -0.0133], ["S", "2a", 0, 0.3798, 0.9012], ["S", "2a", 0, 0.8746, 0.0031]], "relaxed_in": "r²SCAN+rVV10", "starting_structure": "a calculated one from the Open Quantum Materials Database"}, "ground_state": {"method": "r²SCAN+rVV10", "program": "dft", "energy_above_hull_meV_per_atom": 65, "magnetic_order": "none"}, "notes_on_the_results": {"notes": ["Every transition is moved up by 0.25 eV, which makes the least direct gap 1.11 eV, as in HSE06. The band gap in HSE06 is 1.08 eV, and without phonons nothing is absorbed between the two.", "The transition across r²SCAN+rVV10's least direct gap, at a point near k = (0, 0.5, 0.46), is allowed: its Kane energy 2|p|²/m is 2.07 eV, as a mean over polarisations (0.00 along a, 0.00 along b and 6.2 along c).", "Some polarisation reaches 1 per μm at 1.11 eV, and at 2.54 eV all of them do, a spread of 1.43 eV. By axis, it is first reached at 1.14 eV along a, 2.54 eV along b and 1.11 eV along c.", "Up to 8 eV, the mean ε₂, smoothed by 0.1 eV, has peaks of 11 at 2.9 eV and 10 at 4.6 eV.", "Light of 589 nm lies above the direct gap, so the index there is the real part of a complex one, which we haven't tested and which can change fast with the wavelength. The mean index rises by 0.4387 from 656 to 486 nm, for an Abbe number of 5.3, which doesn't count, since the crystal absorbs at or near those wavelengths.", "Sunlight (AM1.5G) offers 44.6 mA/cm² above the band gap of 1.08 eV, of which a film 500 nm thick on a mirror, with no reflection at its front, absorbs 44.0. With only the radiative loss of a perfect absorber with that gap, a film's efficiency would be 31.9%.", "The remaining notes are on the crystal's structure and ground state.", "The crystal lies 65 meV per atom above another structure of this formula, one built by analogy with a form of BaSnS₂, in space group P2_1/c.", "At its size, the gap in r²SCAN+rVV10 is typically 20 to 40% too narrow, by our tests, and can be under half the real one."]}, "run_times": {"this_property": ["HSE06 single point with band energies (8 atoms, 96 k-points, bands at 3 k-points): 25 s on 16 vCPUs (AMD EPYC).", "r²SCAN+rVV10 single point with independent-particle optics (8 atoms, 144 k-points, 85 bands, k·p interpolation between the k-points): 55 s on 4 vCPUs (AMD EPYC).", "r²SCAN+rVV10 single point with independent-particle optics (8 atoms, 144 k-points, 1 k-point for the optics, 23 empty bands): 24 s on 4 vCPUs (AMD EPYC).", "Together these used 12 vCPU-minutes."]}}